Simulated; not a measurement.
{"formula": "LiPuOSe", "space_group": "P4/nmm", "property": "electric field gradients and quadrupole couplings", "method": {"name": "r²SCAN", "program": "dft", "known_error": "In our tests on 74 crystals, none a known magnet or with a U, 83 quadrupole couplings lay typically 10% from the measured ones, but small ones can be far off, and in four salts with nearly degenerate d orbitals Fe's Mössbauer splittings were mostly 1.6 to 3 times too large."}, "notes": ["The gradients are for atoms at rest. Vzz is the tensor's principal value of largest size. A coupling is the size of eQVzz/h, for the isotope's tabulated quadrupole moment Q (Stone, IAEA, INDC(NDS)-0833, 2021).", "Spin–orbit coupling is left out, which can move the gradients at and beside Pu. In our tests it moved some heavy elements' by next to nothing, and Bi's in Bi₂Se₃ by over half.", "The remaining notes are on the crystal's structure and ground state.", "A partly filled 5f shell has several states in r²SCAN, and a calculation can end in one that is up to 0.1 eV per atom above the lowest, with another gap and another ranking of the magnetic orders.", "r²SCAN puts the filled 5f levels of plutonium too high and the empty ones too low, so the real gap may be much wider than r²SCAN's.", "r²SCAN can choose the wrong magnetic order, or give one to a crystal that really has none."], "caution": "The crystal's structure or ground state is in some doubt; see the notes after the results.", "values": {"sites": {"Li": {"Vzz_1e21_V_per_m2": -0.041, "asymmetry": 0.22, "Vzz_axis": "along c", "isotope": "7Li", "quadrupole_coupling_size_MHz": 0.04, "highest_NQR_line_MHz": 0.02}, "Pu": {"Vzz_1e21_V_per_m2": null}, "O": {"Vzz_1e21_V_per_m2": -0.88, "asymmetry": 0.76, "isotope": "17O", "quadrupole_coupling_size_MHz": 0.547, "highest_NQR_line_MHz": 0.151}, "Se": {"Vzz_1e21_V_per_m2": -1.13, "asymmetry": 0.6}}}, "structure": {"origin_choice": 2, "cell": {"a": 3.985, "c": 8.991}, "sites": [["Li", "2a", 0.75, 0.25, 0], ["Pu", "2c", 0.25, 0.25, 0.3654], ["O", "2b", 0.75, 0.25, 0.5], ["Se", "2c", 0.25, 0.25, 0.8248]], "relaxed_in": "r²SCAN", "starting_structure": "a calculated one from the Alexandria database"}, "ground_state": {"method": "r²SCAN", "program": "dft", "energy_above_hull_meV_per_atom": 2, "magnetic_order": "ferromagnetic", "kind_of_order_is_decided_in_this_method": false}, "notes_on_the_results": {"notes": ["In 10²¹ V/m², Vzz comes out as −10.2 (asymmetry 0.63) at Pu. That isn't given as a value, since the f shell may be partly filled, and this calculation can't be relied on for which of its orbitals are filled.", "The gradients are those of the magnetic state, whose order, uneven filling of the orbitals or slight distortion can give a site a gradient or an asymmetry that the structure's symmetry forbids. Where it makes a site's atoms differ, the largest is given. Vzz runs from −0.88 to +0.67 at O. An NQR line leaves out the hyperfine field of that order, which would split it.", "The remaining notes are on the crystal's structure and ground state.", "The ground state's moments on plutonium are the spins alone, without the orbital moments that spin–orbit coupling brings. The real moments on plutonium, and their order, may be quite different, or they may vanish.", "The magnetic order is undecided, since an order that lay near or below parallel spins in rougher runs has no final run on this structure.", "The ground state's band edges weren't searched for again with spin–orbit coupling, so its gap with that may be too wide."]}, "run_times": {"this_property": ["r²SCAN single point with electric field gradients (32 atoms, 64 k-points, spin-polarised): 2.8 min on 16 vCPUs (AMD EPYC)."]}}